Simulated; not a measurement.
{"formula": "Rb3CoCl5", "space_group": "I4/mcm", "property": "band gap", "method": {"name": "HSE06, without phonons or spin–orbit coupling", "program": "dft", "known_error": "In our tests on 44 magnetic insulators of 3d metals, HSE06 missed the measured gap, mostly an edge of absorption, by 0.7 eV on average, and was usually too wide."}, "notes": ["Excitations within a partly filled d shell can absorb light far below this gap.", "Coordinates of k are in the reciprocal axes of the conventional cell.", "The remaining notes are on the crystal's structure and ground state.", "r²SCAN+U+rVV10 can choose the wrong magnetic order, or give one to a crystal that really has none."], "caution": "The crystal's structure or ground state is in some doubt; see the notes after the results.", "values": {"band_gap_eV": 4.67, "gap_type": "indirect, but nearly direct", "valence_top_at": "zone-boundary point k = (0.5, 0.5, 0)", "conduction_bottom_at": "zone-boundary point k = (0, 0, 1)", "least_direct_gap_eV": 4.69, "least_direct_gap_at": "zone-boundary point k = (0.5, 0.5, 0)", "sizes_of_the_largest_moments_within_atomic_spheres_μB": {"Co": 2.58}}, "structure": {"cell": {"a": 8.633, "c": 14.162}, "sites": [["Rb", "4a", 0, 0, 0.25], ["Rb", "8h", 0.1586, 0.6586, 0], ["Co", "4b", 0, 0.5, 0.25], ["Cl", "4c", 0, 0, 0], ["Cl", "16l", 0.1472, 0.6472, 0.3472]], "relaxed_in": "r²SCAN+U+rVV10 (U = 2.3 eV on Co)", "starting_structure": "a calculated one from the Materials Project"}, "ground_state": {"method": "r²SCAN+U+rVV10", "program": "dft", "energy_above_hull_meV_per_atom": 0, "band_gap_eV": 3.58, "magnetic_order": "antiferromagnetic", "kind_of_order_is_decided_in_this_method": false}, "notes_on_the_results": {"notes": ["The remaining notes are on the crystal's structure and ground state.", "The magnetic order is undecided, since the lowest states are too close to rank with confidence.", "The gap depends on the order: in r²SCAN+U+rVV10 and on the same k-points, another state, with a net moment of 3.0 μB per formula unit, has a gap that is 0.11 eV narrower."]}, "run_times": {"this_property": ["HSE06 single point with band energies (18 atoms, 16 k-points, bands at 3 k-points, spin-polarised): 2.3 min on 16 vCPUs (Intel Xeon)."]}}